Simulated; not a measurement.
{"formula": "BiSbTe", "space_group": "Pnma", "property": "plasma frequency and Fermi velocity", "method": {"name": "r²SCAN+rVV10", "program": "The DFT code and BoltzTraP2 26.3.1", "known_error": "In our tests on 28 metals, its plasma frequencies missed the measured ones by 13% in the median and were mostly too high, most of all in the magnets Fe and FeSn, at 1.7 and 2.6 times the measured."}, "caution": "Some of these results are doubtful; see the notes after them.", "values": {"plasma_frequency_eV": null, "rms_fermi_velocity_1e5_m_per_s": null, "resistivity_times_mean_free_path_1e-16_ohm_m2": null}, "structure": {"cell": {"a": 8.396, "b": 4.266, "c": 11.088}, "sites": [["Bi", "4c", 0.1492, 0.25, 0.2235], ["Sb", "4c", 0.1145, 0.25, 0.4924], ["Te", "4c", 0.085, 0.25, 0.8487]], "relaxed_in": "r²SCAN+rVV10", "starting_structure": "a calculated one from the Alexandria database"}, "ground_state": {"method": "r²SCAN+rVV10", "program": "dft", "energy_above_hull_meV_per_atom": 64, "magnetic_order": "none"}, "notes_on_the_results": {"notes": ["BoltzTraP2 interpolated the bands from 12208 irreducible k-points. The sums over the Fermi surface are at 300 K, without spin–orbit coupling. The plasma frequency is Drude's, unscreened. All electrons are taken to have one mean free path λ, which isn't calculated. Correlations that make electrons heavier are left out. The figures below failed a check, so they are only a guide, and aren't given as values.", "The plasma frequency is 0.60 eV along b, 0.29 along a and 0.22 along c, with a root mean square of 0.40. The root-mean-square velocity is 3.68 × 10⁵ m/s.", "The resistivity times λ is 669 × 10⁻¹⁶ Ω m² along b, 2000 along a and 3000 along c, with a harmonic mean of 1300. A product of over 999 isn't given as a value, since it is only rough, and the k-mesh's noise can make it far too low.", "With under 0.02 states per eV and atom at the Fermi level the sums are unsure, since the k-meshes may miss or misjudge such small pockets of carriers.", "These figures aren't quite converged: between the two densest k-meshes that were used, the lowest, the middle and the highest plasma frequency differ by 0.00, 0.01 and 0.03 eV, and their root mean square by 4%.", "The remaining notes are on the crystal's structure and ground state.", "The ground state's bands, in r²SCAN+rVV10, touch or overlap only slightly, and that functional can close a real gap.", "Spin–orbit coupling takes the ground state's density of states at the Fermi level from 0.02 to 0.05 per eV per atom."]}, "run_times": {"this_property": ["r²SCAN+rVV10 single point with band energies, 23 runs (12 atoms, 60 k-points): from 10 s (bands at 46 k-points) to 88 s (bands at 1,518 k-points) on 16 vCPUs, summing to 20 min.", "BoltzTraP2, band interpolation and Boltzmann transport, 5 runs (12 atoms): from 2 s (5 bands, 46 irreducible k-points) to 17 s (7 bands, 1,664 irreducible k-points) on 4 vCPUs (AMD EPYC), summing to 31 s.", "BoltzTraP2, band interpolation and Boltzmann transport, 2 runs (12 atoms, 7 bands): 62 s (4,554 irreducible k-points) and 9.3 min (12,208 irreducible k-points) on 32 vCPUs (Intel Xeon).", "Together these used 11 vCPU-hours."]}}